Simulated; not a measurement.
{"series": "Ions by the loss of F from CFₙI, in the gas", "what_changes": "the number of F ligands, n", "about": "These values are gathered from the members' own records, and the series may have further members that aren't given here. A pair of members is compared in the methods that have both. The methods disagree on it if two put it in opposite orders, each by more than any stated margin, and it's otherwise too close to tell if one is within that margin. Signs are counted likewise. A percentage is null where the mean size is within the margin. Agreement between methods doesn't show that they're right.", "quantities": [{"quantity": "the threshold at 0 K of dissociative attachment, with the electron on what is lost, in eV", "methods_and_checks": ["A threshold is the least energy that an electron has to bring for the parts at rest, with no barrier or resonance calculated, and a negative one means that the step gives out energy. Single points in PySCF, in a triple-zeta basis with diffuse functions (quadruple zeta for CCSD(T)), on ωB97X-D3(BJ) structures, with a shared spin–orbit shift and, unless the value is vertical, zero-point energy. A member may never have been made. Each ion has the lowest form that any start reached. Other isomers weren't searched for, and may lie lower. Thresholds of attachment aren't checked against measurements."], "members": [{"member": "e⁻ + CFI → CI + F⁻", "ωB97M-V": 1.7, "PBE0-D3(BJ)": 1.68, "r²SCAN-D4": 1.67, "B2GP-PLYP-D3(BJ)": 1.49, "CCSD(T)": 1.52}, {"member": "e⁻ + CF2I → CFI + F⁻", "ωB97M-V": 0.81, "PBE0-D3(BJ)": 1.09, "r²SCAN-D4": 1.07, "B2GP-PLYP-D3(BJ)": 0.82, "CCSD(T)": 0.71}, {"member": "e⁻ + CF3I → CF2I + F⁻", "ωB97M-V": 1.84, "PBE0-D3(BJ)": 1.76, "r²SCAN-D4": 1.69, "B2GP-PLYP-D3(BJ)": 1.66, "CCSD(T)": 1.78}], "agreement": {"margin": 0.05, "all methods": {"on_each_member's_sign": {"agree": 3, "disagree": 0}, "on_each_pair's_order": {"agree": 2, "disagree": 0, "too_close_to_tell": 1}}, "PBE0-D3(BJ) against ωB97M-V": {"on_each_member's_sign": {"agree": 3, "disagree": 0}, "on_each_pair's_order": {"agree": 3, "disagree": 0}, "mean_difference": 0.06, "mean_absolute_difference_as_percent_of_the_mean_size": 8.7, "mean_absolute_difference_in_changes_between_members_as_percent_of_their_mean_size": 35.0}, "r²SCAN-D4 against ωB97M-V": {"on_each_member's_sign": {"agree": 3, "disagree": 0}, "on_each_pair's_order": {"agree": 2, "disagree": 0, "too_close_to_tell": 1}, "mean_difference": 0.0267, "mean_absolute_difference_as_percent_of_the_mean_size": 10.1, "mean_absolute_difference_in_changes_between_members_as_percent_of_their_mean_size": 39.8}, "B2GP-PLYP-D3(BJ) against ωB97M-V": {"on_each_member's_sign": {"agree": 3, "disagree": 0}, "on_each_pair's_order": {"agree": 3, "disagree": 0}, "mean_difference": -0.127, "mean_absolute_difference_as_percent_of_the_mean_size": 9.2, "mean_absolute_difference_in_changes_between_members_as_percent_of_their_mean_size": 21.4}, "CCSD(T) against ωB97M-V": {"on_each_member's_sign": {"agree": 3, "disagree": 0}, "on_each_pair's_order": {"agree": 3, "disagree": 0}, "mean_difference": -0.113, "mean_absolute_difference_as_percent_of_the_mean_size": 7.8, "mean_absolute_difference_in_changes_between_members_as_percent_of_their_mean_size": 11.7}}}, {"quantity": "the threshold at 0 K of dissociative ionisation, in eV", "methods_and_checks": ["A threshold is the least energy that an electron has to bring for the parts at rest, with no barrier or resonance calculated, and a negative one means that the step gives out energy. Single points in PySCF, in a triple-zeta basis with diffuse functions (quadruple zeta for CCSD(T)), on ωB97X-D3(BJ) structures, with a shared spin–orbit shift and, unless the value is vertical, zero-point energy. A member may never have been made. Each ion has the lowest form that any start reached. Other isomers weren't searched for, and may lie lower. The check that follows covers only the members that are marked as within it. On 16 measured thresholds of dissociative ionisation (of halomethanes, three hydrides and three carbonyls), ωB97M-V is off by a mean of 0.25 eV (2.1%), which passes the limit of 3% that was set beforehand, as do its trends."], "members": [{"member": "e⁻ + CFI → CI⁺ + F + 2 e⁻", "note": "It's within the check.", "ωB97M-V": 13.59, "PBE0-D3(BJ)": 13.62, "r²SCAN-D4": 13.68, "B2GP-PLYP-D3(BJ)": 13.3, "CCSD(T)": 13.25}, {"member": "e⁻ + CF2I → CFI⁺ + F + 2 e⁻", "ωB97M-V": 13.47, "PBE0-D3(BJ)": 13.46, "r²SCAN-D4": 13.47, "B2GP-PLYP-D3(BJ)": 13.36, "CCSD(T)": 13.37}, {"member": "e⁻ + CF3I → CF2I⁺ + F + 2 e⁻", "note": "It's within the check.", "ωB97M-V": 13.19, "PBE0-D3(BJ)": 13.13, "r²SCAN-D4": 13.15, "B2GP-PLYP-D3(BJ)": 13.09, "CCSD(T)": 13.19}], "agreement": {"margin": 0.05, "all methods": {"on_each_member's_sign": {"agree": 3, "disagree": 0}, "on_each_pair's_order": {"agree": 2, "disagree": 1}}, "PBE0-D3(BJ) against ωB97M-V": {"on_each_member's_sign": {"agree": 3, "disagree": 0}, "on_each_pair's_order": {"agree": 3, "disagree": 0}, "mean_difference": -0.0133, "mean_absolute_difference_as_percent_of_the_mean_size": 0.2, "mean_absolute_difference_in_changes_between_members_as_percent_of_their_mean_size": 22.5}, "r²SCAN-D4 against ωB97M-V": {"on_each_member's_sign": {"agree": 3, "disagree": 0}, "on_each_pair's_order": {"agree": 3, "disagree": 0}, "mean_difference": 0.0167, "mean_absolute_difference_as_percent_of_the_mean_size": 0.3, "mean_absolute_difference_in_changes_between_members_as_percent_of_their_mean_size": 32.5}, "B2GP-PLYP-D3(BJ) against ωB97M-V": {"on_each_member's_sign": {"agree": 3, "disagree": 0}, "on_each_pair's_order": {"agree": 2, "disagree": 1}, "mean_difference": -0.167, "mean_absolute_difference_as_percent_of_the_mean_size": 1.2, "mean_absolute_difference_in_changes_between_members_as_percent_of_their_mean_size": 47.5}, "CCSD(T) against ωB97M-V": {"on_each_member's_sign": {"agree": 3, "disagree": 0}, "on_each_pair's_order": {"agree": 2, "disagree": 1}, "mean_difference": -0.147, "mean_absolute_difference_as_percent_of_the_mean_size": 1.1, "mean_absolute_difference_in_changes_between_members_as_percent_of_their_mean_size": 85.0}}}, {"quantity": "the threshold at 0 K of dissociative attachment, with the electron on what remains, in eV", "methods_and_checks": ["A threshold is the least energy that an electron has to bring for the parts at rest, with no barrier or resonance calculated, and a negative one means that the step gives out energy. Single points in PySCF, in a triple-zeta basis with diffuse functions (quadruple zeta for CCSD(T)), on ωB97X-D3(BJ) structures, with a shared spin–orbit shift and, unless the value is vertical, zero-point energy. A member may never have been made. Each ion has the lowest form that any start reached. Other isomers weren't searched for, and may lie lower. Thresholds of attachment aren't checked against measurements."], "members": [{"member": "e⁻ + CFI → CI⁻ + F", "ωB97M-V": 3.28, "PBE0-D3(BJ)": 3.09, "r²SCAN-D4": 3.09, "B2GP-PLYP-D3(BJ)": 3.12, "CCSD(T)": 3.17}, {"member": "e⁻ + CF2I → CFI⁻ + F", "ωB97M-V": 2.56, "PBE0-D3(BJ)": 2.62, "r²SCAN-D4": 2.6, "B2GP-PLYP-D3(BJ)": 2.54, "CCSD(T)": 2.51}, {"member": "e⁻ + CF3I → CF2I⁻ + F", "ωB97M-V": 2.62, "PBE0-D3(BJ)": 2.72, "r²SCAN-D4": 2.67, "B2GP-PLYP-D3(BJ)": 2.64, "CCSD(T)": 2.63}], "agreement": {"margin": 0.05, "all methods": {"on_each_member's_sign": {"agree": 3, "disagree": 0}, "on_each_pair's_order": {"agree": 3, "disagree": 0}}, "PBE0-D3(BJ) against ωB97M-V": {"on_each_member's_sign": {"agree": 3, "disagree": 0}, "on_each_pair's_order": {"agree": 3, "disagree": 0}, "mean_difference": -0.01, "mean_absolute_difference_as_percent_of_the_mean_size": 4.1, "mean_absolute_difference_in_changes_between_members_as_percent_of_their_mean_size": 40.3}, "r²SCAN-D4 against ωB97M-V": {"on_each_member's_sign": {"agree": 3, "disagree": 0}, "on_each_pair's_order": {"agree": 3, "disagree": 0}, "mean_difference": -0.0333, "mean_absolute_difference_as_percent_of_the_mean_size": 3.3, "mean_absolute_difference_in_changes_between_members_as_percent_of_their_mean_size": 33.3}, "B2GP-PLYP-D3(BJ) against ωB97M-V": {"on_each_member's_sign": {"agree": 3, "disagree": 0}, "on_each_pair's_order": {"agree": 3, "disagree": 0}, "mean_difference": -0.0533, "mean_absolute_difference_as_percent_of_the_mean_size": 2.4, "mean_absolute_difference_in_changes_between_members_as_percent_of_their_mean_size": 25.0}, "CCSD(T) against ωB97M-V": {"on_each_member's_sign": {"agree": 3, "disagree": 0}, "on_each_pair's_order": {"agree": 3, "disagree": 0}, "mean_difference": -0.05, "mean_absolute_difference_as_percent_of_the_mean_size": 2.0, "mean_absolute_difference_in_changes_between_members_as_percent_of_their_mean_size": 16.7}}}]}